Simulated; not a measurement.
{"formula": "Bi5O7F", "space_group": "P-1", "property": "relaxed structure and formation energy", "method": {"name": "r²SCAN+rVV10", "program": "dft", "known_error": "On layered crystals in our tests, it missed measured formation enthalpies by 0.08 eV per atom and volumes by 1.9% on average. Its competing phases and elements may have used any of our builds. Put on one zero, their energies agreed within 0.13 meV per atom in nine of ten, but about one magnetic run in fifty ended in another state."}, "notes": ["The values with spin–orbit coupling rest on a further run, with no atom moved. All the others leave it out. In our tests on four compounds of Pb, formation energies lay 0.12 eV per atom below measured enthalpies on average without the coupling, and 0.03 below with it.", "The hull is built from a list of measured and predicted phases of these elements, in the same method. Most of those were relaxed by a learned potential and then loosely by DFT, which in a few left the potential's cell as it was.", "Without spin–orbit coupling, which lowers free atoms of Tl, Pb, Bi and Po, the cohesive energy is too high.", "A label such as Bi1 counts that element's sites, in the structure's order.", "The formation energy is relative to rhombohedral Bi, O₂ molecules and F₂ molecules.", "Without spin–orbit coupling, a wide gap in r²SCAN+rVV10 of an oxide of Bi is typically within about 10% of the measured edge of absorption.", "With spin–orbit coupling a gap in r²SCAN+rVV10 is usually too narrow, so it needn't be nearer the real one than the gap without."], "caution": "Some of these results are doubtful; see the notes after them.", "values": {"formation_energy_eV_per_atom": -1.452, "energy_above_hull_meV_per_atom": 47, "cohesive_energy_eV_per_atom": 4.03, "band_gap_eV": 2.96, "gap_is_direct": false, "least_direct_gap_eV": 3.08, "density_g_per_cm3": 8.84, "volume_Å3_per_atom": 16.98, "magnetic_order": "none", "formation_energy_with_spin_orbit_eV_per_atom": -1.288, "band_gap_with_spin_orbit_eV": 2.78, "least_direct_gap_with_spin_orbit_eV": 2.89, "dimensions_of_bonding": 2, "is_polar": false, "nearest_neighbours_Å": {"Bi–O": 2.09, "Bi–F": 2.52}, "neighbours": {"Bi1": "8 O at 2.23 to 2.88 Å [BiO₈ cube; 1 more O at 3.31 Å]", "Bi2": "5 O (4 at 2.09 to 2.34 and 1 at 2.65 Å) [1 more O at 3.09 Å]", "Bi3": "4 O at 2.13 to 2.31 Å and 1 F at 2.52 Å", "Bi4": "5 O (4 at 2.10 to 2.34 and 1 at 2.97 Å)", "Bi5": "4 O at 2.16 to 2.47 Å and 2 F at 2.53 and 2.59 Å", "O1": "3 Bi (1 at 2.10, 1 at 2.23 and 1 at 2.65 Å, the nearest two 113° apart)", "O2 and O6": "4 Bi (3 at 2.13 to 2.41 and 1 at 2.80 to 2.88 Å)", "O3": "4 Bi at 2.09 to 2.65 Å", "O4": "3 Bi (1 at 2.15, 1 at 2.20 and 1 at 2.34 Å)", "O5": "4 Bi (3 at 2.21 to 2.34 and 1 at 2.97 Å)", "O7": "4 Bi (2 at 2.15 to 2.16 and 2 at 2.47 to 2.72 Å, the nearest two 112° apart)", "F": "3 Bi (1 at 2.52, 1 at 2.53 and 1 at 2.59 Å)"}, "shortest_distances_of_other_pairs_Å": {"Bi–Bi": 3.55}, "lowest_mixture_of_other_formulas": [{"formula": "Bi2O3", "space_group": "P2_1/c", "share_of_atoms": 0.769, "formation_energy_eV_per_atom": -1.346, "structure_is_from": "the Materials Project"}, {"formula": "BiOF", "space_group": "P4/nmm", "share_of_atoms": 0.231, "formation_energy_eV_per_atom": -2.012, "structure_is_from": "the Materials Project"}], "energy_above_that_mixture_meV_per_atom": 47}, "structure": {"cell": {"a": 4.218, "b": 8.771, "c": 12.374, "alpha": 75.15, "beta": 87.28, "gamma": 86.99}, "sites": [["Bi", "2i", 0.2188, 0.0691, 0.3578], ["Bi", "2i", 0.2693, 0.6649, 0.5273], ["Bi", "2i", 0.2037, 0.2508, 0.7189], ["Bi", "2i", 0.243, 0.4358, 0.1441], ["Bi", "2i", 0.2326, 0.8646, 0.9212], ["O", "2i", 0.1817, 0.3316, 0.3161], ["O", "2i", 0.1889, 0.0014, 0.748], ["O", "2i", 0.2446, 0.8932, 0.5504], ["O", "2i", 0.2097, 0.2872, 0.5406], ["O", "2i", 0.2289, 0.6165, 0.9056], ["O", "2i", 0.3028, 0.7564, 0.3419], ["O", "2i", 0.2934, 0.1953, 0.1335], ["F", "2i", 0.5387, 0.8685, 0.0971]], "relaxed_in": "r²SCAN+rVV10", "before_relaxation": {"source": "a calculated one from the Alexandria database", "space_group": "P-1", "cell": {"a": 4.197, "b": 9.467, "c": 12.645, "alpha": 75.41, "beta": 88.92, "gamma": 89.34}, "sites": [["Bi", "2i", 0.2187, 0.0549, 0.3634], ["Bi", "2i", 0.2394, 0.6639, 0.5352], ["Bi", "2i", 0.2421, 0.248, 0.7145], ["Bi", "2i", 0.2489, 0.4007, 0.1488], ["Bi", "2i", 0.2532, 0.883, 0.911], ["O", "2i", 0.2084, 0.3164, 0.3207], ["O", "2i", 0.2198, 0.0136, 0.7331], ["O", "2i", 0.2284, 0.8941, 0.5419], ["O", "2i", 0.2363, 0.3593, 0.5403], ["O", "2i", 0.237, 0.648, 0.9062], ["O", "2i", 0.267, 0.7761, 0.3506], ["O", "2i", 0.2699, 0.1721, 0.1431], ["F", "2i", 0.4985, 0.8617, 0.0964]]}}, "notes_on_the_results": {"notes": ["DFT reaches this structure both by itself and after a learned potential has taken the relaxation's first steps. No distortion of lower symmetry was looked for, except any that an order of spins or orbitals brings, so the crystal may be unstable against one.", "The crystal's relaxation moved far from the starting structure.", "Through its 4 to 8 O and 0 to 2 F, each Bi shares edges with 4 to 11 Bi, and corners with 1 to 4 Bi.", "The strongest bonds, judged by their lengths, form layers, and the shortest contact between those is Bi–O at 2.97 Å.", "Another structure of this formula, one from the Materials Project in space group Ibca, lies 1 meV per atom below the crystal, which counts as a tie, and its volume is about 7% larger.", "No moments survive from a start with parallel spins.", "The band gap is indirect, from a point near k = (−0.36, 0.43, 0.38) to a point near k = (0.02, 0.26, 0.56). The least direct gap lies at a point near k = (0.02, 0.28, 0.55). Here k is in the reciprocal axes of the conventional cell."]}, "run_times": {"relaxation_and_ground_state": ["The learned potential PET-MAD, first guess at the structure, which DFT may not use (26 atoms): 19 s on 4 vCPUs (AMD EPYC).", "r²SCAN+rVV10 single point, 2 runs (26 atoms, 24 k-points, spin-polarised): 11 to 13 s each on 16 vCPUs (AMD EPYC).", "r²SCAN+rVV10 single point (26 atoms, 16 k-points): 17 s on 4 vCPUs (AMD EPYC).", "r²SCAN+rVV10 relaxation, 5 runs (26 atoms): from 9 s (24 k-points, 2 steps) to 28 s (108 k-points, 2 steps) on 16 vCPUs (AMD EPYC), summing to 1.8 min.", "r²SCAN+rVV10 single point with band energies, 3 runs (26 atoms, 24 k-points): from 16 s (bands at 45 k-points) to 29 s (bands at 123 k-points) on 16 vCPUs (AMD EPYC), summing to 63 s.", "r²SCAN+rVV10+SOC single point with band energies, 2 runs (26 atoms, 16 k-points): 28 s (bands at 16 k-points) and 31 s (with a search for the band edges over many further k-points) on 16 vCPUs (AMD EPYC).", "Together these used 70 vCPU-minutes."]}}